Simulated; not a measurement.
{"formula": "CaWON2", "space_group": "P1", "property": "electronic permittivity and Born charges", "method": {"name": "HSE06 perturbation theory, with the ions held, on the structure from r²SCAN", "program": "dft", "known_error": "In our tests of HSE06 on 19 crystals without moments, the electronic permittivity was typically 2% from the measured one, and at worst 35% too low."}, "notes": ["The indices and the reflectance, at normal incidence, hold well below the gap and above the vibrations, and the polarisability is by Clausius and Mossotti's relation. A single permittivity is a mean over directions, and the single index and the reflectance follow from the mean electronic permittivity. The principal indices are listed lowest first, and the birefringence is their spread.", "Tensors have x along a and y in the plane of a and b, and a Born tensor is that of the atom at its site's listed position, with a row for each direction of the field. An element's sites are numbered in the structure's order.", "The structure's stability wasn't tested in HSE06.", "The values leave out spin–orbit coupling."], "caution": "Some of these results are doubtful; see the notes after them.", "values": {"electronic_permittivity": 7.82, "refractive_index": 2.8, "principal_refractive_indices": [2.675, 2.771, 2.935], "birefringence": 0.26, "reflectance_below_the_gap": 0.224, "electronic_polarisability_Å3_per_formula_unit": 10.1, "electronic_permittivity_tensor": [[8.46, -0.12, -0.33], [-0.12, 7.2, 0.16], [-0.33, 0.16, 7.8]], "born_charges_e": [{"site": "Ca1", "mean": 2.49, "tensor": [[2.13, 0.29, -0.05], [-0.16, 2.72, 0], [0.2, -0.22, 2.61]]}, {"site": "Ca2", "mean": 2.55, "tensor": [[2.53, -0.32, -0.08], [0.08, 2.59, -0.15], [0.07, 0, 2.53]]}, {"site": "Ca3", "mean": 2.53, "tensor": [[2.64, -0.03, 0.01], [-0.31, 2.55, 0.33], [-0.13, 0.12, 2.39]]}, {"site": "Ca4", "mean": 2.44, "tensor": [[2.69, -0.02, 0.15], [0.31, 2.4, -0.19], [-0.1, -0.06, 2.23]]}, {"site": "W1", "mean": 8.66, "tensor": [[8.43, 1.91, -0.68], [0.32, 8.52, -0.17], [0.25, -0.32, 9.02]]}, {"site": "W2", "mean": 7.97, "tensor": [[8.56, -0.73, -0.84], [0.63, 7.39, 1.3], [-1.51, 0.71, 7.95]]}, {"site": "W3", "mean": 7.93, "tensor": [[9.94, 0.12, -0.19], [-1.62, 6.99, 0.26], [-1.44, 2.55, 6.85]]}, {"site": "W4", "mean": 7.92, "tensor": [[8.37, -1.08, -0.93], [0.57, 7.69, 0.55], [-0.3, -1.05, 7.7]]}, {"site": "O1", "mean": -3.0, "tensor": [[-2.75, -0.99, -0.85], [-1.35, -3.58, -1.33], [-0.98, -0.95, -2.66]]}, {"site": "O2", "mean": -3.41, "tensor": [[-3.63, 1.01, 1.45], [1.37, -3.11, -1.26], [1.45, -0.94, -3.48]]}, {"site": "O3", "mean": -3.06, "tensor": [[-3.86, -1.01, -0.81], [-0.89, -2.82, -0.87], [-0.55, -0.83, -2.52]]}, {"site": "O4", "mean": -3.03, "tensor": [[-1.94, -0.42, 0.36], [-0.37, -4.8, 1.09], [0.17, 0.66, -2.34]]}, {"site": "N1", "mean": -3.85, "tensor": [[-4.54, 1.59, 1.75], [2.19, -2.89, -1.36], [2.94, -1.65, -4.11]]}, {"site": "N2", "mean": -3.97, "tensor": [[-5.39, -1.44, -2.6], [-1.93, -2.78, -1.76], [-2.27, -1.22, -3.74]]}, {"site": "N3", "mean": -3.87, "tensor": [[-5.71, 1.82, 2.86], [1.03, -2.29, -0.79], [2.29, -1.05, -3.6]]}, {"site": "N4", "mean": -3.45, "tensor": [[-2.52, -1.26, 0.66], [-0.57, -5.3, 1.69], [0.22, 0.89, -2.53]]}, {"site": "N5", "mean": -3.3, "tensor": [[-2.35, 0.73, -0.42], [0.58, -4.3, 1.95], [-0.03, 1.43, -3.25]]}, {"site": "N6", "mean": -3.89, "tensor": [[-5.7, -1.19, -2.51], [-0.78, -2.03, -0.93], [-2.36, -1.15, -3.93]]}, {"site": "N7", "mean": -3.86, "tensor": [[-5.13, 1.3, 2.72], [0.95, -2.49, -0.61], [2.37, -0.82, -3.95]]}, {"site": "N8", "mean": -3.8, "tensor": [[-1.8, -0.29, 0.02], [-0.06, -4.46, 2.24], [-0.28, 3.9, -5.15]]}]}, "structure": {"cell": {"a": 5.516, "b": 5.533, "c": 9.632, "alpha": 74.29, "beta": 73.61, "gamma": 60.7}, "sites": [["Ca", "1a", 0, 0, 0], ["Ca", "1a", 0.2383, 0.2488, 0.2526], ["Ca", "1a", 0.4919, 0.49, 0.4991], ["Ca", "1a", 0.7449, 0.7788, 0.7348], ["W", "1a", 0.0939, 0.1504, 0.6344], ["W", "1a", 0.3542, 0.3984, 0.8727], ["W", "1a", 0.6291, 0.6328, 0.1173], ["W", "1a", 0.8778, 0.8561, 0.3672], ["O", "1a", 0.0791, 0.9032, 0.5303], ["O", "1a", 0.5181, 0.0271, 0.5312], ["O", "1a", 0.5618, 0.3766, 0.0441], ["O", "1a", 0.7846, 0.2494, 0.3019], ["N", "1a", 0.0203, 0.4843, 0.0339], ["N", "1a", 0.2112, 0.3155, 0.7521], ["N", "1a", 0.232, 0.717, 0.255], ["N", "1a", 0.2987, 0.7505, 0.7863], ["N", "1a", 0.487, 0.9447, 0.992], ["N", "1a", 0.6839, 0.8099, 0.2595], ["N", "1a", 0.7647, 0.2073, 0.7671], ["N", "1a", 0.9605, 0.4802, 0.502]], "relaxed_in": "r²SCAN", "starting_structure": "a calculated one from the Open Quantum Materials Database"}, "ground_state": {"method": "r²SCAN", "program": "dft", "energy_above_hull_meV_per_atom": 0, "magnetic_order": "none"}, "notes_on_the_results": {"notes": ["Where the gap without exact exchange is narrow or closed, as it is here, HSE06's electronic permittivity can be far off.", "The remaining notes are on the crystal's structure and ground state.", "At its size, the gap in r²SCAN is typically 20 to 40% too narrow, by our tests, and can be under half the real one."]}, "run_times": {"this_property": ["HSE06 single point (20 atoms, 32 k-points): 24 s on 16 vCPUs (AMD EPYC).", "HSE06 DFPT permittivity and Born charges with their ground state (20 atoms, 32 k-points, further k-points of its own for the field's response): 7.9 min on 16 vCPUs (AMD EPYC).", "Together these used 2.2 vCPU-hours."]}}